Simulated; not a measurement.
{"formula": "CaAu2In", "space_group": "Fm-3m", "property": "orbital make-up of the electronic states", "method": {"name": "r²SCAN, with Löwdin's projections of the states", "program": "our DFT code", "known_error": "In our tests on 61 crystals, our DFT code and VASP agreed within 0.05 eV on a centre and 1 point on a share nine times in ten, but another choice of orbitals often changes a share by 10 to 60% of itself, and typically moves a centre by 0.1 eV, or by 0.3 for an early metal's d and 0.7 for a metal's p."}, "notes": ["Our DFT code projects the states on free atoms' orbitals, made orthogonal by Löwdin's method, and our own script averages over energy, so counts and shares are approximate.", "A shell's centre is the mean energy of the middle 80% of its filled states, over all its element's atoms, and its marks are the means around their 10% and 90% points. Its count includes its share of the bonds, so a formally empty shell has one too.", "Energies are from the Fermi level, and states are counted down to −12 eV, or −17 for In 5s and In 5p. A shell may have gaps between its marks, so its centre is a mean and needn't be a level. Weight in a distant band can pull a mark far out, and the centre too.", "Densities of states are of both spins, and are converged to about 5%, except beside narrow peaks and in dips. Those at the Fermi level are averaged over about 0.1 eV, so beside a steep edge they take in its tail.", "The rest of the states lies in shells that aren't named, such as most elements' outer s, or in no orbital, as between the atoms. Most metals' empty p shells aren't projected on, so their neighbours' counts and shares take in part of that weight.", "The empty d shell of Ca is projected on for the shares, and not for the counts.", "The d shell of Ca is wide enough to take in part of the neighbours' states, so its weight at the Fermi level can be too high.", "These states are calculated without spin–orbit coupling, which would split Au 5d and In 5p."], "structure": {"cell": {"a": 6.984}, "sites": [["Ca", "4a", 0, 0, 0], ["Au", "8c", 0.25, 0.25, 0.25], ["In", "4b", 0.5, 0.5, 0.5]], "relaxed_in": "r²SCAN", "starting_structure": "a calculated one from the Alexandria database"}, "values": {"filled_shells": {"Au 5d": {"electrons_per_atom": 9.8, "centre_eV": -4.59, "lower_mark_eV": -5.4, "upper_mark_eV": -3.6}, "In 5s": {"electrons_per_atom": 1.5, "centre_eV": -5.47, "lower_mark_eV": -7.9, "upper_mark_eV": -1.2}, "In 5p": {"electrons_per_atom": 2.6, "centre_eV": -3.01, "lower_mark_eV": -5.8, "upper_mark_eV": -0.4}}, "states_at_the_fermi_level_per_eV_per_atom": 0.36, "mean_states_per_eV_per_atom_in_ranges_from_the_fermi_level": {"−1.5 to 0 eV": 0.33, "−0.3 to 0 eV": 0.35, "0 to 0.3 eV": 0.35, "0 to 1.5 eV": 0.33}, "shares_at_the_fermi_level_percent": {"In 5p": 43, "Ca 3d": 22, "Au 5d": 9, "In 5s": 6, "the rest": 21}, "states_at_the_fermi_level_per_eV_per_atom_of_its_element": {"Ca 3d": 0.31, "Au 5d": 0.068, "In 5s": 0.08, "In 5p": 0.61}}, "ground_state": {"method": "r²SCAN", "program": "our DFT code", "energy_above_hull_meV_per_atom": 38, "magnetic_order": "none"}, "notes_on_the_results": {"notes": ["Within 1.5 eV of the Fermi level the density of states, per eV and atom and averaged over about 0.1 eV, is highest (0.39) at +0.60 eV. Within 1.5 eV of the Fermi level it is lowest (0.27) at +1.25 eV.", "The remaining notes are on the crystal's structure and ground state.", "Another structure of this formula, one from OQMD in space group P6_3/mmc, lies 36 meV per atom below the crystal."]}, "run_times": {"this_property": ["Our DFT code, r²SCAN single point with density of states, 2 runs (4 atoms, 9×9×9 k-mesh, 16×16×16 k-mesh for the density of states): 11 s each on 4 vCPUs (AMD EPYC).", "Of these, the runs added for the analysis of the shells (methods run: r²SCAN) used 44 vCPU-seconds.", "Of these, the runs added for the analysis of the Fermi level (methods run: r²SCAN) used 44 vCPU-seconds.", "A calculation may also rest on runs that weren't added for it."]}}